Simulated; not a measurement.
{"formula": "CeNpN3", "space_group": "Pnma", "property": "plasma frequency and Fermi velocity", "method": {"name": "r²SCAN", "program": "The DFT code and BoltzTraP2 26.3.1", "known_error": "In our tests on 28 metals, its plasma frequencies missed the measured ones by 13% in the median and were mostly too high, most of all in the magnets Fe and FeSn, at 1.7 and 2.6 times the measured."}, "notes": ["BoltzTraP2 interpolated the bands from 324 irreducible k-points. The sums over the Fermi surface are at 300 K, without spin–orbit coupling. The plasma frequency is Drude's, unscreened. All electrons are taken to have one mean free path λ, which isn't calculated. Correlations that make electrons heavier are left out.", "In reality an actinide's 5f bands are much changed by spin–orbit coupling and by correlation, which are left out, so these figures are only a rough guide wherever those bands reach the Fermi level.", "These are the figures of the magnetic order that is given, and can change much with that order.", "Where Ce's 4f states lie at the Fermi level, their correlation can make the real velocity and plasma frequency far lower.", "The remaining notes are on the crystal's structure and ground state.", "r²SCAN leaves the 4f electron of trivalent Ce at the Fermi level, which can make an insulator a metal. A partly filled 4f shell has several states in r²SCAN, and a calculation can end in one that is up to 0.1 eV per atom above the lowest.", "A partly filled 5f shell has several states in r²SCAN, and a calculation can end in one that is up to 0.1 eV per atom above the lowest, with another gap and another ranking of the magnetic orders. In our tests, r²SCAN's volumes for metals with moments on uranium, plutonium or americium ran from 6% too small to 15% too large.", "The ground state's moments on neptunium are the spins alone, without the orbital moments that spin–orbit coupling brings. The real moments on neptunium, and their order, may be quite different, and in many such metals they vanish.", "DFT can miss strong correlation in the 5f bands of neptunium, so the real states at the Fermi level may be quite different.", "r²SCAN can give a metal moments that are too large, or that the real one lacks, and can choose the wrong order."], "structure": {"cell": {"a": 5.984, "b": 8.354, "c": 5.826}, "sites": [["Ce", "4c", 0.0489, 0.25, 0.4905], ["Np", "4a", 0, 0, 0], ["N", "4c", 0.4659, 0.25, 0.6061], ["N", "8d", 0.1913, 0.5538, 0.715]], "relaxed_in": "r²SCAN", "starting_structure": "a calculated one from the Alexandria database"}, "values": {"plasma_frequency_eV": 0.62, "rms_fermi_velocity_1e5_m_per_s": 0.76, "resistivity_times_mean_free_path_1e-16_ohm_m2": 113, "lowest_plasma_frequency_eV": 0.59, "highest_plasma_frequency_eV": 0.66, "resistivity_times_mean_free_path_along_best_axis_1e-16_ohm_m2": 96.6, "resistivity_times_mean_free_path_along_worst_axis_1e-16_ohm_m2": 139, "spin_polarisation_of_current_percent": 100}, "ground_state": {"method": "r²SCAN", "program": "dft", "energy_above_hull_meV_per_atom": 7, "magnetic_order": "ferromagnetic"}, "notes_on_the_results": {"notes": ["The plasma frequency is 0.66 eV along c, 0.61 along b and 0.59 along a, with a root mean square of 0.62.", "The resistivity times λ is 96.6 × 10⁻¹⁶ Ω m² along c, 111 along b and 139 along a, with a harmonic mean of 113.", "The mean plasma frequency is 0.62 eV for the majority spin and 0.00 eV for the minority spin, which add in squares. In these sums the two spins have 0.38 and 0.00 states per eV and atom. With one relaxation time, the current's spin polarisation is 100%, in favour of the majority spin.", "The remaining notes are on the crystal's structure and ground state.", "Spin–orbit coupling takes the ground state's density of states at the Fermi level from 0.46 to 0.58 per eV per atom."]}, "run_times": {"this_property": ["r²SCAN single point with band energies, 5 runs (20 atoms, 288 k-points, spin-polarised): from 2.6 min (bands at 60 k-points) to 5.8 min (bands at 320 k-points) on 16 vCPUs (Intel Xeon), summing to 21 min.", "BoltzTraP2, band interpolation and Boltzmann transport, 3 runs (20 atoms, 12 bands): from 3 s (140 irreducible k-points) to 5 s (324 irreducible k-points) on 4 vCPUs (AMD EPYC), summing to 12 s.", "Together these used 5.7 vCPU-hours."]}}